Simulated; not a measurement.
{"formula": "FeAl4O7", "space_group": "Cmcm", "property": "effective masses", "method": {"name": "r²SCAN+U without spin–orbit coupling or phonons, as the bare bands' conductivity masses, averaged over each edge's carriers at 300 K", "program": "The DFT code and BoltzTraP2 26.3.1"}, "notes": ["A carrier's mass is the harmonic mean over directions.", "The distance to the next band is the least at one k-point, among the states within 0.1 eV of the edge.", "The masses are averaged over magnetic domains.", "The moments are held in their order, which a real crystal may have lost at 300 K. Another order, even of nearly the same energy, can halve or double a heavy mass.", "Values are capped at 50 mₑ. A heavier mass is only rough, and the interpolation's noise can make it far too light.", "These masses can depend strongly on the U, and with the same U two codes differed by a quarter in one of our tests. Real carriers in such a crystal may hop as small polarons, which are left out.", "The remaining notes are on the crystal's structure and ground state.", "In our tests on oxides, the gap in r²SCAN with a U missed measured ones by 0.5 eV on average, and was about as often too wide as too narrow.", "r²SCAN+U can choose the wrong magnetic order, or give one to a crystal that really has none."], "caution": "Some of these results are doubtful; see the notes after them.", "values": {"electron_mass_mₑ": 0.46, "electron_masses_by_direction_mₑ": {"along c": 0.45, "along b": 0.46, "along a": 0.48}, "electron_density_of_states_mass_mₑ": 0.45, "effective_density_of_conduction_states_at_300_K_per_cm3": 7.6e+18, "distance_to_the_next_conduction_band_of_its_spin_eV": 0.68, "hole_mass_mₑ": "over 50", "hole_masses_by_direction_mₑ": {"along b": "over 50", "along a": "over 50", "along c": "over 50"}, "hole_density_of_states_mass_mₑ": 29, "effective_density_of_valence_states_at_300_K_per_cm3": 4e+21, "distance_to_the_next_valence_band_of_its_spin_eV": 0.01}, "structure": {"cell": {"a": 12.672, "b": 7.267, "c": 5.954}, "sites": [["Fe", "4c", 0, 0.2601, 0.25], ["Al", "8e", 0.3076, 0, 0], ["Al", "8g", 0.1134, 0.8404, 0.25], ["O", "4c", 0, 0.975, 0.25], ["O", "8g", 0.2301, 0.9805, 0.25], ["O", "16h", 0.1155, 0.3013, 0.5116]], "relaxed_in": "r²SCAN+U (U = 2.5 eV on Fe)", "starting_structure": "a calculated one from the Alexandria database"}, "ground_state": {"method": "r²SCAN+U", "program": "dft", "energy_above_hull_meV_per_atom": 81, "magnetic_order": "antiferromagnetic"}, "notes_on_the_results": {"notes": ["Holes: 190 mₑ along b, 1000 along a and 1100 along c, with a harmonic mean of 420. Their density-of-states mass, with all bands and valleys, is 29.2 mₑ. At the edge's own wavevector, the next band of its spin lies 0.05 eV lower. Among the states within 0.1 eV of the edge, that vertical distance falls to about 0.01 eV.", "The magnetic cell is twice as large as the crystal's primitive cell. That folds the bands, so the next band can be the same one, brought from another wavevector."], "on_the_method": {"known_error": "We have no test on magnets or on bands as narrow as its holes', whose masses depend strongly on the functional and the U, and whose real carriers often hop as small polarons."}}, "run_times": {"this_property": ["r²SCAN+U single point with band energies, 7 runs (48 atoms, 128 k-points, spin-polarised): from 37 s (bands at 1 k-point) to 3.3 min (bands at 320 k-points) on 16 vCPUs (AMD EPYC), summing to 11 min.", "BoltzTraP2, band interpolation and Boltzmann transport (48 atoms, 6 bands, 214 irreducible k-points): 7 s on 4 vCPUs (AMD EPYC).", "Together these used 3.0 vCPU-hours."]}}